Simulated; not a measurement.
{"formula": "Zr5Zn4Al", "space_group": "P4/mmm", "property": "Bader charges", "method": {"name": "r²SCAN, with Bader's analysis of the density", "program": "our DFT code", "known_error": "In our tests on over 100 crystals, our DFT code's and VASP's mean charges of an element differed by 0.01 e in the median, and by about 0.3 e at most, in perchlorates, where our DFT code's match a calculation with all the electrons."}, "notes": ["Sites are numbered by element in the order of the structure's list, and are given only where an element's atoms differ by 0.05 e or more.", "A Bader charge is not an oxidation state: in a salt it's usually smaller, and in an alloy it also counts how the atoms share the space.", "Our own script averages the atoms' charges, and gives any maximum of the density on a bond between two like atoms of a non-metal or metalloid to those atoms.", "Electrons between the atoms, as in an electride, count as an atom's unless the density has a maximum there."], "values": {"mean_charges_e": {"Zr": 1.03, "Zn": -1.07, "Al": -0.9}, "charges_of_unlike_sites_e": {"Zr1": 1.1, "Zr2": 1.1, "Zr3": 0.93}, "mean_basin_volumes_Å3": {"Zr": 17.1, "Zn": 19.6, "Al": 21.6}}, "structure": {"cell": {"a": 3.279, "c": 17.246}, "sites": [["Zr", "1a", 0, 0, 0], ["Zr", "2g", 0, 0, 0.1961], ["Zr", "2g", 0, 0, 0.3941], ["Zn", "2h", 0.5, 0.5, 0.0978], ["Zn", "2h", 0.5, 0.5, 0.2928], ["Al", "1d", 0.5, 0.5, 0.5]], "relaxed_in": "r²SCAN", "starting_structure": "a calculated one from the Alexandria database"}, "ground_state": {"method": "r²SCAN", "program": "our DFT code", "energy_above_hull_meV_per_atom": 39, "magnetic_order": "none"}, "run_times": {"this_property": ["Our DFT code, r²SCAN single point with Bader charges (10 atoms, 484 k-points): 27 s on 4 vCPUs (AMD EPYC)."]}}